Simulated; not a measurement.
{"formula": "ScRh4ZnIn2", "space_group": "P4/mmm", "property": "relaxed structure and formation energy", "method": {"name": "r²SCAN", "program": "dft", "known_error": "On alloys and other crystals with few anions or none in our tests, it missed measured formation enthalpies by 0.05 eV per atom and volumes by 1.5% on average. Its competing phases and elements may have used one too. Put on one zero, their energies agreed within 0.13 meV per atom in nine of ten, but about one magnetic run in fifty ended in another state."}, "notes": ["A learned potential took the relaxation's first steps, and DFT finished it. No distortion of lower symmetry was looked for, except any that an order of spins or orbitals brings, so the crystal may be unstable against one.", "The hull is built from a list of measured and predicted phases of these elements, in the same method. Most of those were relaxed by a learned potential and then loosely by DFT, which in a few left the potential's cell as it was.", "In our tests the cohesive energies of 22 transition metals missed by 0.4 eV per atom on average, and a compound carries its elements' errors in proportion.", "The states at the Fermi level are averaged over about 0.1 eV.", "A label such as In1 counts that element's sites, in the structure's order.", "Our list of phases has no other structure of this formula, so none was compared."], "structure": {"cell": {"a": 4.442, "c": 6.321}, "sites": [["Sc", "1a", 0, 0, 0], ["Rh", "4i", 0, 0.5, 0.2581], ["Zn", "1d", 0.5, 0.5, 0.5], ["In", "1b", 0, 0, 0.5], ["In", "1c", 0.5, 0.5, 0]], "relaxed_in": "r²SCAN", "before_relaxation": {"source": "a calculated one from the Open Quantum Materials Database", "space_group": "P4/mmm", "cell": {"a": 4.487, "c": 6.388}, "sites": [["Sc", "1a", 0, 0, 0], ["Rh", "4i", 0, 0.5, 0.2583], ["Zn", "1d", 0.5, 0.5, 0.5], ["In", "1b", 0, 0, 0.5], ["In", "1c", 0.5, 0.5, 0]]}}, "values": {"formation_energy_eV_per_atom": -0.729, "energy_above_hull_meV_per_atom": 0, "cohesive_energy_eV_per_atom": 4.74, "band_gap_eV": 0.0, "states_at_fermi_level_per_eV_per_atom": 0.17, "unenhanced_sommerfeld_coefficient_mJ_per_K2_per_mol_of_atoms": 0.41, "density_g_per_cm3": 10.0, "volume_Å3_per_atom": 15.59, "magnetic_order": "none", "dimensions_of_bonding": 3, "is_polar": false, "nearest_neighbours_Å": {"Rh–In": 2.7, "Rh–Zn": 2.7, "Sc–Rh": 2.76}, "neighbours": {"Sc": "8 Rh at 2.76 Å and 6 In (4 at 3.14 and 2 at 3.16 Å)", "Rh": "2 Zn at 2.70 Å, 4 In (2 at 2.70 and 2 at 2.76 Å), 2 Sc at 2.76 Å and 5 Rh (1 at 3.06 and 4 at 3.14 Å)", "Zn": "8 Rh at 2.70 Å and 6 In (4 at 3.14 and 2 at 3.16 Å)", "In1": "8 Rh at 2.70 Å, 4 Zn at 3.14 Å and 2 Sc at 3.16 Å", "In2": "8 Rh at 2.76 Å, 4 Sc at 3.14 Å and 2 Zn at 3.16 Å"}, "lowest_mixture_of_other_formulas": [{"formula": "ScRh2In", "space_group": "Fm-3m", "share_of_atoms": 0.5, "formation_energy_eV_per_atom": -0.926, "structure_is_from": "the Materials Project"}, {"formula": "Rh2ZnIn", "space_group": "Fm-3m", "share_of_atoms": 0.5, "formation_energy_eV_per_atom": -0.507, "structure_is_from": "the Materials Project"}], "energy_above_that_mixture_meV_per_atom": -13}, "notes_on_the_results": {"notes": ["The formation energy is relative to hcp Sc (ferromagnetic in r²SCAN, unlike the real metal; the moments lower it by about 40 meV per atom), fcc Rh, hcp Zn and tetragonal In.", "No lower state came from starting with parallel spins."]}, "run_times": {"relaxation_and_ground_state": ["The learned potential PET-MAD, first guess at the structure, which DFT may not use (8 atoms): 13 s on 4 vCPUs (AMD EPYC).", "r²SCAN single point, 5 runs (8 atoms): from 11 s (256 k-points, light settings) to 22 s (720 k-points) on 4 vCPUs (AMD EPYC), summing to 76 s.", "r²SCAN relaxation (8 atoms, 294 k-points, 4 steps): 13 s on 4 vCPUs (AMD EPYC).", "r²SCAN single point with band energies (8 atoms, 392 k-points, bands at 186 k-points): 23 s on 4 vCPUs (AMD EPYC).", "Together these used 8.3 vCPU-minutes."]}}